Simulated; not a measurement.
{"formula": "PtTe2", "space_group": "P-3m1", "property": "lattice thermal conductivity", "of": {"temperature_K": 600}, "method": {"name": "the phonons' Boltzmann equation with three-phonon, four-phonon and isotope scattering but none by electrons, and wave-like tunnelling between branches, on forces from r²SCAN+rVV10", "program": "The DFT code, phono3py 4.13 and FourPhonon 1.3, with our own scripts for the force constants", "known_error": "In our test on six metals, against the lattice's part in published calculations that have the electrons' scattering, three came within 15% and three were about 2 to 4 times too high, and four carbides and nitrides that we checked for their high values were 4 to 9 times too high."}, "notes": ["The conductivity is a mean over directions, for the perfect lattice as it is at 0 K, whether or not that survives to this temperature.", "The force constants were fitted to the forces in 96 randomly displaced supercells, without the long-range forces of Born charges, which need a gap.", "Across weak bonds the value is the least sure: in three layered crystals, other random supercells moved it by 11 to 24%, and the ratio of the best direction to the worst by up to 37%.", "The strongest bonds set the cubic forces' share, which says little of a loosely held atom.", "The carriers' medians are weighted by the heat that each mode carries, and that of the free path needn't be the product of the other two. These medians follow whichever modes still carry the heat, so more scattering can raise them.", "The carriers' speed along a direction is only its part that way, and the figures that name no direction are of the mean.", "Branches are counted from the lowest at each wavevector.", "The phonons' mesh has 5,415 wavevectors, and a listed mode's share of the heat is that of all its equivalent wavevectors together. The modes nearest Γ also stand for the longer waves that the mesh misses, so their shares, and those of the lowest frequencies, depend on the mesh.", "Tunnelling between branches is in the conductivity, and is left out of the shares of the heat and of the medians. Tunnelling isn't calculated again for any figure in grains, with one isotope or without four-phonon scattering.", "The grains' walls are taken to scatter every phonon.", "The heat capacity and the diffusivity too are the vibrations' alone.", "The supercells' electrons are smeared by 0.2 eV, which weakens any anomaly that comes from the Fermi surface.", "Wavevectors q are in the reciprocal axes of the conventional cell.", "The values leave out spin–orbit coupling."], "caution": "Some of these results are doubtful; see the notes after them.", "structure": {"cell": {"a": 4.041, "c": 5.301}, "sites": [["Pt", "1a", 0, 0, 0], ["Te", "2d", "1/3", "2/3", 0.2569]], "relaxed_in": "r²SCAN+rVV10", "starting_structure": "a measured one from the Crystallography Open Database"}, "values": {"conductivity_W_per_m_K": 6.2, "conductivity_by_axis_W_per_m_K": {"a": 8.5, "b": 8.5, "c": 1.6}, "isotopically_pure_conductivity_W_per_m_K": 6.3, "conductivity_in_100_nm_grains_W_per_m_K": 4.7, "lattice_thermal_diffusivity_mm2_per_s": 3.8, "isochoric_heat_capacity_MJ_per_m3_K": 1.64, "heat_carriers": {"median_free_path_nm": 21, "median_speed_km_per_s": 1.9, "median_lifetime_ps": 9.9, "percent_of_heat_capacity_that_carries_half_the_heat": 7.2}, "heat_carriers_along_the_best_direction": {"median_speed_km_per_s": 1.6, "median_lifetime_ps": 9.8, "percent_of_heat_capacity_that_carries_half_the_heat": 4.3}, "heat_carriers_along_the_worst_direction": {"median_speed_km_per_s": 0.7, "median_lifetime_ps": 14, "percent_of_heat_capacity_that_carries_half_the_heat": 2.1}, "frequency_below_which_heat_is_carried_cm-1": {"50%": 60, "90%": 99}, "percent_of_heat_by_frequency_cm-1": {"0 to 20": 8, "20 to 40": 20, "40 to 60": 22, "60 to 80": 28, "80 to 100": 14, "100 to 120": 5, "over 120": 4}, "percent_of_heat_by_branch": {"1": 28, "2": 34, "3": 32, "4": 2, "5": 3, "6": 0, "7 to 9": 1}, "modes_that_carry_the_most_heat": [{"branch": 3, "at": "q = (1/19, 0, 0)", "equivalent_wavevectors": 6, "frequency_cm-1": 20, "speed_km_per_s": 4.0, "lifetime_ps": 81, "percent_of_heat": 2.6}, {"branch": 3, "at": "q = (1/19, 0, 1/15)", "equivalent_wavevectors": 6, "frequency_cm-1": 20, "speed_km_per_s": 3.4, "lifetime_ps": 100, "percent_of_heat": 2.0}, {"branch": 3, "at": "q = (0, 1/19, 1/15)", "equivalent_wavevectors": 6, "frequency_cm-1": 24, "speed_km_per_s": 3.8, "lifetime_ps": 40, "percent_of_heat": 1.0}, {"branch": 3, "at": "q = (1/19, 1/19, 1/15)", "equivalent_wavevectors": 12, "frequency_cm-1": 36, "speed_km_per_s": 3.7, "lifetime_ps": 20, "percent_of_heat": 0.7}, {"branch": 2, "at": "q = (1/19, 1/19, 1/15)", "equivalent_wavevectors": 12, "frequency_cm-1": 22, "speed_km_per_s": 2.6, "lifetime_ps": 38, "percent_of_heat": 0.7}, {"branch": 2, "at": "q = (1/19, 1/19, 2/15)", "equivalent_wavevectors": 12, "frequency_cm-1": 23, "speed_km_per_s": 2.5, "lifetime_ps": 38, "percent_of_heat": 0.6}, {"branch": 3, "at": "q = (1/19, 1/19, 0)", "equivalent_wavevectors": 6, "frequency_cm-1": 34, "speed_km_per_s": 3.8, "lifetime_ps": 26, "percent_of_heat": 0.6}, {"branch": 2, "at": "q = (1/19, 0, 0)", "equivalent_wavevectors": 6, "frequency_cm-1": 12, "speed_km_per_s": 2.4, "lifetime_ps": 45, "percent_of_heat": 0.5}], "heat_capacity_weighted_anharmonic_linewidth_percent_of_frequency": 1.2, "cubic_forces_at_classical_thermal_displacements_percent_of_harmonic": 25, "four_phonon_percent_of_heat_carrying_phonons_scattering": 12, "tunnelling_percent_of_conductivity": 1}, "ground_state": {"method": "r²SCAN+rVV10", "program": "dft", "energy_above_hull_meV_per_atom": 0, "magnetic_order": "none"}, "notes_on_the_results": {"notes": ["Its phonons live so long that scattering by electrons, which is left out, may well dominate. So the conductivity may be several times too high, and fall too fast with temperature.", "In r²SCAN+rVV10 the crystal has no gap, or one of under 0.1 eV. Heat that electrons carry, which is most of a good metal's, is left out, and so is their scattering of phonons. In our test, InAs, InSb and black phosphorus, whose calculated gaps are under 0.1 eV, came within 13% of their measured conductivities. Cu, TiC and θ-TaN came within 15% of the lattice's part in published calculations that have that scattering, but W was 4 times as high. Al was about 2 to 3.5 times as high as published even without it.", "The conductivity would be 22% higher without four-phonon scattering, and 8% lower in the relaxation-time approximation.", "Our own correction for the longest sound waves, which phono3py's mesh samples poorly, gives 4% of the conductivity.", "A separate calculation of its harmonic spectrum, by frozen waves, found no imaginary mode at its own wavevectors."]}, "run_times": {"this_property": ["Drawing of randomly displaced supercells: 1 s on 4 vCPUs (AMD EPYC).", "r²SCAN+rVV10 single point, 100 runs: from 11 s (18 atoms, 36 k-points) to 84 s (30 atoms, 36 k-points) on 16 vCPUs, summing to 48 min.", "phono3py and FourPhonon, phonon Boltzmann transport with three-phonon scattering and randomly sampled four-phonon processes, after a fit of force constants to given forces (3 atoms, 5,415 three-phonon q-points): 6.0 min on 16 vCPUs (AMD EPYC).", "Together these used 14 vCPU-hours."]}}